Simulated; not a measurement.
{"formula": "As2Se3", "space_group": "P-1", "property": "point defect", "of": {"defect": "interstitial Se"}, "method": {"name": "r²SCAN+rVV10 supercell at one k-point, searched from several starting structures in PBEsol, corrected for its size, and set against HSE06's band edges", "program": "VASP 6.6.1, with our DFT code for the band edges and the permittivity, and pydefect 0.10.1 for the correction"}, "notes": ["Charges from 0 to −2 were calculated, in a supercell of 60 atoms whose images lie 11.0 Å apart. There, at one mean-value k-point, away from Γ, VASP relaxed ten defect structures with PBEsol, and then, with r²SCAN+rVV10, the best at each charge that the defect held. A relaxation stops, often at its first step in the second functional, once it is predicted to gain under 4 meV more in the first or 8 meV in the second, and that gain is counted. One that runs out of steps may have up to 50 meV left. The size correction (after Kumagai and Oba) uses a static permittivity of 7.2 to 10.2 by axis.", "Each charge's spin was chosen at a k-point that splits degenerate levels, and in PBEsol unless another came close there, so a higher one may be the true one. Only its likeliest places were calculated, so a lower one may have been missed. Only the nearest neighbours are listed, so longer bonds may be left out.", "The remaining notes are on the crystal's structure and ground state.", "The gap in r²SCAN+rVV10 is typically 20 to 30% too narrow, by our tests."], "caution": "Some of these results are doubtful; see the notes after them.", "structure": {"cell": {"a": 6.063, "b": 9.103, "c": 10.547, "alpha": 102.12, "beta": 102.63, "gamma": 89.73}, "sites": [["As", "2i", 0.0573, 0.1292, 0.1643], ["As", "2i", 0.1786, 0.8173, 0.3373], ["As", "2i", 0.3925, 0.6878, 0.6667], ["As", "2i", 0.3942, 0.3701, 0.8275], ["Se", "2i", 0.0545, 0.2848, 0.8804], ["Se", "2i", 0.0854, 0.0779, 0.3829], ["Se", "2i", 0.2316, 0.3792, 0.2438], ["Se", "2i", 0.2604, 0.4275, 0.6104], ["Se", "2i", 0.3219, 0.7824, 0.8853], ["Se", "2i", 0.4955, 0.881, 0.2551]], "relaxed_in": "r²SCAN+rVV10", "starting_structure": "a guess, made by putting other elements into another crystal's structure, and relaxing or resizing it with learned potentials"}, "values": {"stable_charges": null, "transition_levels": null, "formation_energy_with_fermi_level_at_valence_band_top_eV": null, "formation_energy_with_fermi_level_in_mid_gap_eV": null}, "ground_state": {"method": "r²SCAN+rVV10", "program": "our DFT code", "energy_above_hull_meV_per_atom": 21, "magnetic_order": "none"}, "notes_on_the_results": {"notes": ["The band edges are HSE06's, by our DFT code, 1.9 eV apart. Aligned by the mean electrostatic potential, HSE06's valence-band top lies 0.22 eV below r²SCAN+rVV10's, and its conduction-band bottom 0.27 eV above r²SCAN+rVV10's, whose gap is 1.41 eV with the supercell's settings. Unless it is said below, a deep level stays put while those edges move, so its depth changes by that edge's shift.", "The defect's levels aren't settled, since at a charge of −2 the whole cell rearranged. Started from the same rearrangement, the perfect supercell gains nothing that matters in PBEsol, so the rearrangement is the defect's own, and reaches too far for this cell.", "The study goes on without counting those runs of the defect, so none of the numbers below is settled. That leaves no calculated state at a charge of −2, though one there may be stable. It may lie far lower, so any formation energy below may be far too high, and any charge beyond those that were calculated is a guess. As the Fermi level rises through the gap, the defect's charge goes from 0 to −1. (0/−1) lies 1.56 eV above the valence-band top and 0.34 eV below the conduction-band bottom.", "At a charge of −1, with one unpaired electron and 64% of the atoms' spin on three Se, it has 2 As at 2.38 to 2.69 Å and 1 Se at 2.65 Å, and one Se atom has moved 1.2 Å away from it. At a charge of 0, it has 1 Se at 2.33 Å and 1 As at 2.41 Å, and one Se atom has moved 1.0 Å away from it.", "Formation energy, not settled: 0.80 eV with the Fermi level in mid-gap (0.80 eV at the valence-band top and 0.46 eV at the conduction-band bottom), under the conditions of growth that favour the defect most, with a chemical potential, counted from the element at 0 K, of −0.01 eV for Se, in equilibrium with solid AsSe₂ from Alexandria. Under the conditions that favour it least, it costs 0.13 eV more.", "At a charge of −1 the defect can capture a hole from the valence-band top, which frees 1.56 eV. Its luminescence isn't settled, since its levels aren't, so these numbers are only for information. The atoms then move, by 10.9 amu^½ Å in mass-weighted distance, and give 0.76 eV to phonons, so the emission peaks at 0.80 eV. Of that relaxation, 0.03 eV is the correction for the cell's size, mostly for the ions' polarisation beyond it. The motion and its forces are only those within the cell. By the forces that set off that motion, the phonons' mean energy is 15 meV, and so the Huang–Rhys factor is 50. That makes the band 0.25 eV wide at half its height in the cold, and 0.47 eV at 300 K. The two states' parabolas cross 0.21 eV up, which is the classical barrier to capture without light. Any error in HSE06's gap passes into these energies.", "At a charge of −2 at least one starting structure didn't settle, or rearranged the whole cell, and is left out. No run was made at a positive charge, since the search stops where PBEsol shows no level of the defect's own for more holes, so such a state isn't ruled out.", "These further numbers aren't settled. A state at a charge of −2 isn't counted, since the whole cell rearranged. If it is counted, then by r²SCAN+rVV10's own states, at 0, −1 and −2, (−1/−2) lies 0.24 eV below the conduction-band bottom.", "The remaining notes are on the crystal's structure and ground state.", "The crystal lies 21 meV per atom above another structure of this formula, a measured one (COD 9011471) in space group P2_1/c."], "on_the_method": {"known_error": "This sort of defect wasn't checked systematically, but donors' levels deeper than 0.1 eV were 0.4 eV from measured ones on average, and anion vacancies' 0.6 eV; formation energies were 0.5 eV off for Schottky and Frenkel pairs, nearly all in halides, and a like calculation of neutral oxygen vacancies was 0.8 eV off."}}, "run_times": {"this_property": ["Our DFT code, r²SCAN single point (20 atoms, 24 k-points): 25 s on 4 vCPUs (AMD EPYC).", "Our DFT code, r²SCAN single point (20 atoms, 72 k-points): 20 s on 16 vCPUs (AMD EPYC).", "Our DFT code, r²SCAN single point with band energies, 3 runs (20 atoms, 24 k-points): from 15 s (bands at 15 k-points) to 26 s (bands at 84 k-points) on 16 vCPUs (AMD EPYC), summing to 61 s.", "Our DFT code, HSE06 single point with band energies (20 atoms, 30 k-points, bands at 4 k-points): 6.8 min on 32 vCPUs (Intel Xeon).", "Our DFT code, r²SCAN single point with band energies (20 atoms, 45 k-points, bands at 4 k-points): 17 s on 16 vCPUs (Intel Xeon).", "Our DFT code, r²SCAN DFPT Γ-point phonons, permittivity and Born charges with their ground state (20 atoms, 36 k-points, further k-points of its own for the field's response): 4.5 min on 16 vCPUs (Intel Xeon).", "pydefect, finite-size charge corrections, 7 runs: 2 to 3 s each on 4 vCPUs (AMD EPYC), summing to 16 s.", "Its runs, timed or not, include those on the perfect crystal, and any on an element, but not those behind its hull of competing phases."]}}